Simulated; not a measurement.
{"material": "amorphous Ca₀.₈Hf₀.₂O₁.₂ on SiGe₃", "family": "amorphous insulators on silicon, germanium and other cubic channels", "design": {"channel": "SiGe3", "host": "Ca", "guest": "Hf", "share": 0.2, "nitrogen": 0}, "what": "one cell of amorphous Ca₀.₈Hf₀.₂O₁.₂", "formula": "Ca40Hf10O60", "method": "Quenched from the melt with the learned potential PET-MAD, which also gave the vibrations, and relaxed with its cell in r²SCAN (our DFT code). The gap with vibrations is from one snapshot, so its difference from the gap at rest is noisy. A gap is at Γ. It passes over one filled level for every 20 anions, and up to as many empty ones that are spread over fewer than ten atoms. Our DFT code is version 0.2.0, and VASP is version 6.6.1, in our patched build r10. PET-MAD gives forces in two ways, as the gradient of its energy and by a quicker direct prediction, which needn't agree with it. This cell was quenched with the gradient, and the glasses in the method's own check against measurements with the direct forces. The optical permittivity is from r²SCAN in VASP.", "check_against_measurements": {"summary": "This method failed its check, against internal photoemission from one group on 12 channels and photoemission from seven groups on silicon. Between channels, a change in the insulator's conduction edge over the channel's valence edge was 0.68 eV off (root mean square), where 0.5 was allowed and predicting no change gives 0.70. A change of insulator was 0.69 eV off for electrons, against 0.64, and 0.87 for holes, against 0.92. Without silica, both were about twice as far off as predicting no change. Against internal photoemission, the conduction edges of insulators other than silica lay 0.5 eV too low on silicon, on average, and 0.5 eV too high on germanium. Barriers for holes were 0.7 eV too high on average, and Al₂O₃'s and HfO₂'s on silicon 0.9 to 2.3 eV too high. Nine of the alloy channels weren't compared, SiGe among them. The channel's gap, which the barrier for electrons subtracts, is unchecked, as are the density, the permittivity and the bonds.", "properties": {}}, "caveats": ["By our own rule, a cell is partly crystallised if its cations' strongest Bragg peak is over half a perfect crystal's. Glassy ones have 0.15 to 0.4 of it, and some lie between.", "The hybrid's gaps of these glasses can miss those of real films by about 2 eV either way. Silica's is 9.9 eV against a measured 8.9 (Afanas'ev and Stesmans, 2000)."], "quench_ps": 14.7, "partly_crystallised": false, "density_g_cm3": 4.299, "optical_permittivity_zz": 3.343, "gap_ev": {"r2scan": 3.662, "hse06": 4.627, "dielectric_dependent_pbe0": 5.785, "dielectric_dependent_pbe0_with_vibrations": 5.652}, "cations": {"Ca": {"anions_around": 5.4, "median_bond_angstrom": 2.351}, "Hf": {"anions_around": 5.6, "median_bond_angstrom": 2.074}}, "largest_force_left_ev_angstrom": 0.03, "structure_from_learned_potential": {"lattice_angstrom": [[11.903, 0.0, 0.0], [0.0, 11.903, 0.0], [0.0, 0.0, 11.903]], "sites_fractional": [["O", 0.9588, 0.2635, 0.2942], ["Ca", 0.5186, 0.7109, 0.0614], ["O", 0.2239, 0.296, 0.0714], ["O", 0.912, 0.6664, 0.8119], ["Ca", 0.3641, 0.1815, 0.2348], ["O", 0.0986, 0.6229, 0.3543], ["Ca", 0.3106, 0.4674, 0.1117], ["O", 0.0846, 0.7755, 0.5307], ["O", 0.2725, 0.918, 0.6429], ["Ca", 0.9868, 0.9279, 0.0853], ["O", 0.3758, 0.7441, 0.2291], ["Ca", 0.8108, 0.2725, 0.9052], ["O", 0.3503, 0.0621, 0.8679], ["Ca", 0.0578, 0.2015, 0.454], ["O", 0.4595, 0.8104, 0.4439], ["O", 0.8234, 0.9421, 0.6901], ["O", 0.5007, 0.4728, 0.742], ["Ca", 0.6804, 0.8899, 0.7932], ["Ca", 0.2287, 0.4606, 0.3731], ["O", 0.3211, 0.6079, 0.4795], ["Hf", 0.8803, 0.165, 0.1674], ["Ca", 0.7044, 0.9604, 0.0657], ["Ca", 0.63, 0.8617, 0.5348], ["Hf", 0.4501, 0.0473, 0.0097], ["Ca", 0.0906, 0.5759, 0.5489], ["O", 0.4431, 0.692, 0.7321], ["O", 0.1928, 0.2194, 0.3113], ["O", 0.4392, 0.0649, 0.3577], ["Ca", 0.8159, 0.3252, 0.4076], ["Ca", 0.0685, 0.6171, 0.1585], ["O", 0.4414, 0.2697, 0.6497], ["O", 0.8424, 0.8931, 0.9366], ["Ca", 0.583, 0.4357, 0.317], ["O", 0.9111, 0.5775, 0.5968], ["O", 0.5073, 0.2212, 0.9858], ["Ca", 0.8306, 0.9763, 0.3813], ["O", 0.7678, 0.149, 0.0409], ["Ca", 0.156, 0.0224, 0.2749], ["O", 0.1878, 0.3811, 0.5493], ["Ca", 0.3308, 0.4757, 0.6315], ["O", 0.9301, 0.4009, 0.8105], ["Ca", 0.992, 0.7786, 0.3669], ["Ca", 0.5929, 0.1626, 0.3814], ["O", 0.714, 0.5413, 0.8615], ["O", 0.956, 0.3107, 0.0694], ["Hf", 0.9343, 0.9791, 0.8198], ["O", 0.4412, 0.8774, 0.0292], ["Ca", 0.2581, 0.2264, 0.6716], ["Ca", 0.9014, 0.7759, 0.6337], ["O", 0.5184, 0.2846, 0.2332], ["O", 0.3039, 0.04, 0.1146], ["O", 0.6681, 0.2507, 0.7439], ["O", 0.897, 0.1384, 0.7982], ["Ca", 0.3981, 0.9796, 0.5152], ["Hf", 0.5979, 0.6255, 0.7545], ["O", 0.4416, 0.5429, 0.9995], ["O", 0.3977, 0.5041, 0.287], ["O", 0.8136, 0.7814, 0.4236], ["O", 0.6912, 0.3718, 0.0533], ["O", 0.6911, 0.0365, 0.4778], ["O", 0.88, 0.635, 0.1222], ["O", 0.5593, 0.0634, 0.1461], ["Hf", 0.8456, 0.5262, 0.7458], ["Ca", 0.488, 0.9122, 0.2511], ["Hf", 0.6226, 0.2279, 0.1148], ["O", 0.7742, 0.491, 0.3209], ["Ca", 0.2672, 0.8426, 0.0747], ["Ca", 0.2237, 0.7648, 0.3533], ["Ca", 0.0092, 0.2573, 0.7044], ["O", 0.5361, 0.9558, 0.675], ["O", 0.6087, 0.7383, 0.886], ["O", 0.8535, 0.9992, 0.1965], ["Hf", 0.1229, 0.9454, 0.5546], ["O", 0.2064, 0.5982, 0.7102], ["O", 0.1631, 0.5713, 0.9844], ["Ca", 0.7499, 0.5944, 0.4944], ["Ca", 0.7786, 0.1212, 0.6304], ["Ca", 0.0981, 0.6927, 0.8376], ["Ca", 0.7473, 0.687, 0.2619], ["O", 0.159, 0.2655, 0.8233], ["O", 0.2319, 0.936, 0.4235], ["O", 0.7407, 0.2179, 0.2566], ["Hf", 0.5901, 0.355, 0.6437], ["O", 0.6442, 0.8024, 0.164], ["O", 0.6937, 0.7223, 0.6552], ["O", 0.2595, 0.7919, 0.8875], ["O", 0.1105, 0.8308, 0.2005], ["O", 0.5824, 0.0033, 0.9079], ["Ca", 0.2047, 0.9528, 0.8078], ["Ca", 0.324, 0.6093, 0.8696], ["Ca", 0.3059, 0.7388, 0.6172], ["Ca", 0.7951, 0.6957, 0.9606], ["O", 0.0138, 0.9916, 0.4233], ["O", 0.1351, 0.4488, 0.2095], ["O", 0.9, 0.2399, 0.5494], ["O", 0.0432, 0.8916, 0.7196], ["O", 0.1252, 0.1098, 0.6098], ["O", 0.6996, 0.4941, 0.6482], ["Ca", 0.5555, 0.4148, 0.9289], ["Ca", 0.0887, 0.398, 0.9342], ["O", 0.625, 0.3315, 0.4804], ["O", 0.0489, 0.1138, 0.1395], ["Ca", 0.8379, 0.4474, 0.1497], ["Ca", 0.4428, 0.8612, 0.8266], ["Ca", 0.1875, 0.142, 0.9738], ["Ca", 0.5159, 0.1253, 0.773], ["Hf", 0.4393, 0.6561, 0.3635], ["Hf", 0.1001, 0.2883, 0.1874], ["O", 0.5966, 0.6198, 0.378], ["O", 0.0675, 0.9907, 0.9295]]}, "structure_after_r2scan": {"lattice_angstrom": [[12.021, -0.229, -0.209], [-0.229, 11.779, 0.157], [-0.209, 0.157, 11.87]], "sites_fractional": [["O", 0.9625, 0.2624, 0.2956], ["Ca", 0.5171, 0.7138, 0.0558], ["O", 0.2238, 0.2996, 0.0778], ["O", 0.9106, 0.6697, 0.8122], ["Ca", 0.3621, 0.1873, 0.2317], ["O", 0.0987, 0.6224, 0.3566], ["Ca", 0.3068, 0.477, 0.1151], ["O", 0.0931, 0.7708, 0.5374], ["O", 0.2793, 0.9163, 0.6502], ["Ca", 0.9822, 0.9255, 0.0869], ["O", 0.3664, 0.7387, 0.2277], ["Ca", 0.8137, 0.2714, 0.8998], ["O", 0.3488, 0.0692, 0.8578], ["Ca", 0.0714, 0.2154, 0.4634], ["O", 0.4538, 0.8109, 0.4401], ["O", 0.823, 0.9441, 0.6903], ["O", 0.499, 0.4699, 0.7387], ["Ca", 0.6799, 0.8921, 0.7934], ["Ca", 0.2219, 0.4644, 0.3744], ["O", 0.3238, 0.601, 0.4825], ["Hf", 0.881, 0.1645, 0.1663], ["Ca", 0.7019, 0.9595, 0.0642], ["Ca", 0.6263, 0.864, 0.5329], ["Hf", 0.4494, 0.0481, 0.0058], ["Ca", 0.082, 0.569, 0.5504], ["O", 0.4421, 0.6936, 0.7339], ["O", 0.1951, 0.2207, 0.314], ["O", 0.4407, 0.0639, 0.3515], ["Ca", 0.8208, 0.3239, 0.4044], ["Ca", 0.0686, 0.6242, 0.1613], ["O", 0.438, 0.2655, 0.6492], ["O", 0.8405, 0.8972, 0.9357], ["Ca", 0.5801, 0.4367, 0.3161], ["O", 0.9059, 0.5804, 0.5985], ["O", 0.5141, 0.2203, 0.9765], ["Ca", 0.8344, 0.9766, 0.3836], ["O", 0.766, 0.1503, 0.0392], ["Ca", 0.1499, 0.0236, 0.2816], ["O", 0.1621, 0.384, 0.5422], ["Ca", 0.3172, 0.4583, 0.6354], ["O", 0.9323, 0.4048, 0.8085], ["Ca", 0.9953, 0.7771, 0.3714], ["Ca", 0.5969, 0.1605, 0.3756], ["O", 0.7136, 0.5399, 0.8598], ["O", 0.9553, 0.313, 0.0686], ["Hf", 0.9368, 0.9796, 0.8184], ["O", 0.4344, 0.8766, 0.026], ["Ca", 0.2744, 0.1913, 0.7137], ["Ca", 0.8973, 0.7796, 0.6314], ["O", 0.5245, 0.2833, 0.226], ["O", 0.3075, 0.043, 0.1072], ["O", 0.6725, 0.2515, 0.7363], ["O", 0.9059, 0.1415, 0.7993], ["Ca", 0.3997, 0.9818, 0.5137], ["Hf", 0.5948, 0.6264, 0.7534], ["O", 0.4409, 0.5415, 0.0008], ["O", 0.3948, 0.4989, 0.2911], ["O", 0.8184, 0.7806, 0.4247], ["O", 0.6944, 0.3762, 0.0522], ["O", 0.6965, 0.0365, 0.4735], ["O", 0.8804, 0.643, 0.1253], ["O", 0.5618, 0.0606, 0.1418], ["Hf", 0.8411, 0.528, 0.7469], ["Ca", 0.4851, 0.911, 0.2487], ["Hf", 0.6272, 0.2286, 0.1123], ["O", 0.7714, 0.493, 0.3196], ["Ca", 0.2626, 0.8397, 0.0725], ["Ca", 0.2271, 0.7681, 0.3562], ["Ca", 0.0199, 0.2687, 0.7017], ["O", 0.5402, 0.9609, 0.6696], ["O", 0.6123, 0.7359, 0.8874], ["O", 0.8546, 0.9958, 0.1971], ["Hf", 0.1279, 0.9443, 0.5586], ["O", 0.2039, 0.5866, 0.7124], ["O", 0.1631, 0.5754, 0.9871], ["Ca", 0.7463, 0.595, 0.4922], ["Ca", 0.7821, 0.1251, 0.6279], ["Ca", 0.0981, 0.6865, 0.8327], ["Ca", 0.7466, 0.6904, 0.2607], ["O", 0.165, 0.2712, 0.8297], ["O", 0.2329, 0.9386, 0.4278], ["O", 0.7455, 0.2156, 0.2539], ["Hf", 0.5867, 0.3552, 0.6386], ["O", 0.6376, 0.8046, 0.1679], ["O", 0.6902, 0.7266, 0.655], ["O", 0.2593, 0.7871, 0.8837], ["O", 0.1106, 0.8325, 0.2032], ["O", 0.5781, 0.9987, 0.9059], ["Ca", 0.2018, 0.9465, 0.8112], ["Ca", 0.323, 0.608, 0.8683], ["Ca", 0.301, 0.7321, 0.6164], ["Ca", 0.7967, 0.6955, 0.9569], ["O", 0.0172, 0.9843, 0.4265], ["O", 0.1323, 0.4532, 0.2069], ["O", 0.9075, 0.2401, 0.5477], ["O", 0.041, 0.8928, 0.718], ["O", 0.1324, 0.1079, 0.6186], ["O", 0.6936, 0.4971, 0.6468], ["Ca", 0.5523, 0.4167, 0.9298], ["Ca", 0.0888, 0.3999, 0.9372], ["O", 0.6264, 0.3282, 0.4786], ["O", 0.0479, 0.1154, 0.1378], ["Ca", 0.84, 0.45, 0.1521], ["Ca", 0.4374, 0.8659, 0.8168], ["Ca", 0.1832, 0.1416, 0.983], ["Ca", 0.5266, 0.125, 0.7717], ["Hf", 0.4367, 0.6526, 0.3644], ["Hf", 0.0999, 0.2898, 0.189], ["O", 0.5941, 0.6226, 0.3763], ["O", 0.0719, 0.9814, 0.9332]]}, "run_times": ["r²SCAN and HSE06 on the channel's crystal in our DFT code (8 atoms): 227 s on 16 vCPUs (AMD EPYC).", "melt and quench of the insulator on the channel with PET-MAD, 10 runs (236 atoms): 836 to 1,448 s each on 16 vCPUs (AMD EPYC, Intel Xeon).", "r²SCAN relaxation of the stack in our DFT code, 10 runs (236 atoms): 307 to 1,165 s each on 16 vCPUs (AMD EPYC, Intel Xeon).", "melt, quench and vibrations of the glass with PET-MAD, on its energy's gradient, 6 runs (110 atoms): 3,279 to 3,488 s each on 4 vCPUs (AMD EPYC).", "r²SCAN relaxation of the glass in our DFT code, 6 runs (110 atoms): 111 to 725 s each on 16 vCPUs (AMD EPYC).", "levels of the glass in our DFT code, once with HSE06 and twice with dielectric-dependent PBE0, 6 runs (110 atoms): 353 to 1,319 s each on 16 vCPUs (AMD EPYC, Intel Xeon)."]}